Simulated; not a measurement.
{"material": "amorphous B₇₂Si₂₀C₈ at 2.234 g/cm³", "nominal_atomic_percent": {"B": 72.0, "C": 8.0, "Si": 20.0}, "how_its_cells_were_made": "Learned potentials (NEPs) cooled 6 melts of about 100 atoms (starting temperature 2700 to 2900 K) at 5.9 to 6.3 K/ps, at the stated density. Of several coolings of each, the amorphous one of lowest energy was annealed by the learned potential PET-MAD. The amorphous ones were 6 from NEP89. VASP, in r²SCAN+rVV10 without spin, then relaxed each glass's atoms at 0 K. Springs hindered gas molecules from forming while it was hot. The density is an input. So fast a quench leaves far more dangling bonds than a real film has, and the composition may really crystallise or unmix.", "cell": "Number 4 of 6. One cell's values scatter about the glass's.", "atoms_in_the_cell": {"B": 72, "C": 8, "Si": 20}, "structure": {"method": "A learned potential's quench, last relaxed in r²SCAN+rVV10 by our DFT code.", "cubic_cell_side_angstrom": 10.22, "positions_angstrom": {"B": [[8.03, 8.69, 6.24], [0.19, 0.86, 9.18], [3.98, 6.39, 3.4], [1.47, 0.65, 6.0], [9.87, 5.77, 9.18], [2.29, 2.62, 3.0], [4.88, 8.58, 3.16], [0.92, 8.95, 1.54], [1.29, 7.59, 0.43], [3.02, 4.14, 3.9], [6.56, 8.74, 2.4], [8.52, 3.2, 4.02], [3.59, 4.59, 1.64], [10.03, 7.02, 3.52], [4.91, 7.12, 0.56], [8.17, 2.15, 7.47], [2.25, 7.33, 9.22], [3.59, 5.18, 6.78], [8.89, 7.17, 8.39], [8.84, 10.09, 6.86], [1.7, 7.95, 7.72], [3.87, 7.6, 1.95], [6.88, 1.67, 5.94], [0.01, 5.68, 2.29], [4.08, 6.79, 9.28], [4.82, 6.53, 7.66], [2.59, 1.96, 6.15], [6.53, 7.8, 0.88], [1.48, 6.05, 1.39], [3.57, 8.0, 7.83], [9.25, 9.88, 8.59], [1.19, 6.17, 8.28], [6.04, 3.23, 5.58], [1.86, 3.45, 0.3], [1.26, 2.45, 1.65], [9.08, 2.06, 8.96], [4.98, 7.21, 4.58], [2.54, 7.83, 6.16], [2.81, 5.67, 9.56], [9.77, 8.08, 0.65], [9.05, 7.0, 2.02], [8.21, 4.07, 7.28], [0.51, 2.64, 8.59], [0.9, 2.27, 5.77], [2.17, 7.65, 1.94], [4.13, 5.15, 8.57], [4.6, 5.92, 1.84], [5.11, 8.71, 1.37], [6.69, 3.08, 7.21], [9.68, 8.58, 2.61], [7.03, 4.58, 6.19], [2.62, 0.99, 4.7], [2.56, 6.16, 5.59], [4.12, 6.94, 6.12], [8.7, 4.44, 5.48], [2.26, 2.78, 4.71], [1.11, 8.27, 3.22], [1.47, 6.43, 3.11], [1.15, 6.77, 6.45], [9.5, 2.44, 5.32], [2.45, 4.58, 8.23], [8.15, 1.46, 4.52], [7.48, 8.66, 9.96], [7.11, 4.28, 4.48], [1.72, 5.21, 6.84], [9.49, 4.02, 8.48], [10.15, 6.35, 0.62], [6.25, 6.07, 1.3], [7.37, 7.1, 2.25], [6.79, 2.58, 4.13], [6.43, 7.93, 3.95], [8.28, 5.29, 8.74]], "C": [[8.55, 1.3, 6.14], [7.1, 8.9, 5.06], [2.41, 4.9, 0.67], [8.91, 8.52, 9.43], [8.38, 7.32, 6.88], [1.99, 3.14, 8.92], [3.7, 3.42, 2.66], [2.64, 5.74, 4.03]], "Si": [[6.16, 5.8, 3.43], [5.76, 9.93, 10.03], [7.14, 4.71, 0.11], [5.19, 2.17, 2.78], [2.01, 9.21, 4.76], [6.1, 1.96, 0.57], [4.52, 9.85, 7.97], [4.39, 0.17, 3.99], [8.32, 2.73, 0.55], [0.84, 9.84, 7.59], [8.07, 9.78, 3.46], [3.38, 1.98, 8.12], [5.31, 3.33, 8.75], [0.26, 3.92, 6.68], [9.74, 3.63, 2.35], [9.56, 6.51, 5.5], [5.82, 10.18, 5.87], [0.91, 0.66, 0.83], [6.85, 6.22, 7.28], [4.05, 3.55, 5.73]]}}, "density": {"method": "It's an input.", "g_per_cm3": 2.23}, "pressure": {"method": "The static pressure at that density, in r²SCAN+rVV10 by our DFT code.", "known_error": "It was within 1.5 GPa of VASP's in 19 films. It depends on the quench, and isn't a prediction of a deposited film's stress.", "gpa": -8.9}, "thermal_conductivity": {"method": "Calculated by the harmonic theory of Allen and Feldman, in r²SCAN+rVV10 without spin, by our plane-wave PAW DFT code. That relaxed the cell's atoms again at its volume, to 0.003 eV/Å, and found its force constants by perturbation theory, at 500 eV and the k-point (¼, ¼, ¼). They were interpolated to 4×4×4 wavevectors. The long-ranged forces of the Born charges are left out in this cell, where the filled and empty levels at that k-point, which may be a defect's, lie within 0.5 eV, and the levels there are smeared by 0.05 eV. A mode's diffusivity sums its couplings to the others by the heat flux, and we gave that sum's delta function a Gaussian's standard deviation of 1.8 meV, which is four spacings of the lower half of the modes. The modes have Bose–Einstein statistics, and the structure is frozen at every temperature. Anharmonicity, the long free paths of sound waves, any electrons' heat and a film's interfaces are left out.", "known_error": "It failed its check, and can read far too low. For 17 films of silicon nitride, silicon and carbon at room temperature, it gave a median 0.7 of the measured value, and 0.4 to 1.0 for eight in ten. It told them apart no better than one constant does. Hydrogenated silicon came out at a third of the measured value, and a bulk diamond-like carbon at under a tenth. Three carbon films read 0.8 to 1.5 at room temperature, and 0.4 to 0.9 at 100 K.", "cautions": ["Some of these results are doubtful; see the notes after them."], "at_300_k_w_per_m_k": 1.06, "along_x_y_and_z_at_300_k_w_per_m_k": [1.01, 0.983, 1.19], "by_temperature_w_per_m_k": {"100 K": 0.417, "150 K": 0.656, "200 K": 0.836, "250 K": 0.965, "300 K": 1.06, "400 K": 1.18, "500 K": 1.24, "600 K": 1.28}, "notes_on_the_results": {"cautions": ["In this cell, halving or doubling the Gaussian changes the value at 100 K by 23%."]}}, "run_times": ["r²SCAN+rVV10 relaxation, perturbation theory and Allen–Feldman sums in our DFT code (100 atoms): 377 s on 16 vCPUs (AMD EPYC)."]}